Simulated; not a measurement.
{"fragment": "Al(C2H5)3Cl", "formula": "AlC6H15Cl", "face": "η₂-CuAl(001)", "about": "Part of a network of reactions for the thermal atomic layer deposition of CuAl on itself. The slab was cut from the crystal at rev-vdW-DF2's lattice (a = 12.064, b = 4.085, c = 6.914 Å), and is 11.3 Å thick, with its lowest 70% of atoms held and Al and Cu outermost. That cell is monoclinic, with β = 124.9°. In rev-vdW-DF2 it had the lowest surface energy of 43 endings of 6 low-index faces that aren't polar, each in its smallest cell, at chemical potentials midway between those of the film's equilibria with its two neighbouring solids. In rev-vdW-DF2's tests of this slab with Cl, CO and an adatom, a finer k-mesh than the energies' moved an energy of adsorption by up to 0.02 eV (1.6%), a wider cell (where the site was the same) by 0.01 eV (1.1%), and more held layers by 0.05 eV (3.6%), where the percentages are of those energies' mean size. The film is taken to be this form of the crystal, though it may grow in another, or be amorphous.", "method": "Plane-wave PAW DFT. rev-vdW-DF2 made the structures and vibrations, from starts that learned potentials proposed, and r²SCAN+rVV10, optB88-vdW and RPBE are single points on those structures. optB88-vdW is close kin to rev-vdW-DF2, so their agreement shows little, and RPBE has no dispersion, so it binds large fragments too weakly. A star marks what is adsorbed. Each fragment is alone in its cell on a clean face, where a film that grows is crowded and rough. Energies are electronic, with no zero-point energy unless they say so. The slab is Al60Cu55, with its lowest 80 atoms held, in a cell of 1.23 nm² by 30 Å, with a dipole correction. Its k-mesh is 2×2 shifted for structures and 3×3 shifted for energies, which are extrapolated from a Gaussian smearing of 0.2 eV. Each energy had a search for lower electronic states. rev-vdW-DF2's also tested for a magnet, and the other methods have spin only where it found one. Free molecules and solids were relaxed in rev-vdW-DF2 too, in cells and meshes of their own, and each method has one cutoff for them and the slab. Atoms count as bonded within 1.22 times the sum of their covalent radii plus 0.1 Å, and hollows of different stacking aren't told apart. Wavenumbers are with the slab held still, so by the reduced mass the stretch of a bond to one of its atoms is too low, by up to about half where that atom is much the lighter.", "search": "The learned potential PET-MAD relaxed 112 starts, which were made by docking it at random sites. It then tried 96 changes to the lowest. Another learned potential relaxed 144 more starts. DFT relaxed 5 of the proposed structures.", "known_errors": ["Against 9 binding energies of H, O and small molecules on Ru, Rh and Ir, derived from measurements, the mean absolute error was 0.33 eV (29% of the mean size) in rev-vdW-DF2, 0.49 (43%) in r²SCAN+rVV10, 0.33 (29%) in optB88-vdW and 0.29 (25%) in RPBE. In rev-vdW-DF2, all of them were too strong. RPBE's error is mostly that of NH₃ and two alkanes, which it binds too weakly or not at all. In rev-vdW-DF2, 7 differences between them of over 0.2 eV (0.61 on average) were 25% off, and 100% had the right sign. So rev-vdW-DF2 missed our pass mark (0.2 eV and 25%, with differences under 50% off and 85% right in sign). Trends between faces are barely tested. No measured case had a halogen, a precursor or a large ligand, or was on Mo or a compound.", "In all 26 whole reactions that were checked against tabulated enthalpies (of metal halides, carbonyls and RuO₄), all four methods put the way from the gaseous precursor to the film too far uphill, by a mean 1.6 to 1.9 eV a molecule (47% to 57% of the mean size). Their spread doesn't show this error, and how it's shared among the steps is unknown.", "A random 75 early fragments were searched again, about three times as hard and from another seed. In rev-vdW-DF2 that found a state over 0.1 eV lower (3% of a mean formation energy) in 6 of them, by at most 0.8 eV. The larger ones among them had had about 50 to 65 starts on PET-MAD, where later ones have 112."], "first_starts_that_became_something_else_on_PET-MAD": {"Al(C2H5)2Cl* + C2H5*": 34, "Al(C2H5)3* + Cl*": 9, "Al(C2H5)2* + C2H5* + Cl*": 3}, "formation_energy_eV": {"reaction": "Al(solid) + 6 CH4(g) + HCl(g) → Al(C2H5)3Cl* + 5 H2(g)", "rev-vdW-DF2": 1.3, "r²SCAN+rVV10": 1.53, "optB88-vdW": 0.86, "RPBE": 3.34, "range": "2.48 eV, 141% of their mean size (0.67 eV without RPBE)", "signs": "agree"}, "in_rev-vdW-DF2": {"bonded": "C to 1 Al; Cl to 1 Al", "bonds_to_the_slab_Å": {"C2–Al(s)": [2.07], "Cl23–Al(s)": [2.46]}, "own_bonds_Å": {"Al1–C2": 2.24, "C2–C5": 1.53, "Al1–C9": 1.97, "C9–C12": 1.53, "Al1–C16": 1.97, "C16–C19": 1.54, "Al1–Cl23": 2.3}, "bader_charge_e": -0.88, "bader_charges_e": {"Al1": 2.26, "C2": -0.82, "C5": 0.02, "C9": -0.66, "C12": 0.02, "C16": -0.66, "C19": 0.03, "Cl23": -0.88}, "work_function_eV": {"clean": 4.09, "with_it": 3.87}, "largest_move_of_a_slab_atom_Å": 0.29, "poses_and_their_eV_above_it_on_the_structures_mesh": [["C to 1 Al; Cl to 1 Al", 0.0], ["C to 1 Al; Cl to 1 Al", 0.05], ["C to 1 Al; Cl to 1 Al", 0.1], ["C to 1 Al; Cl to 1 Al", 0.18]], "structure_Å": "Al1 0.00 0.00 3.88; C2 0.32 -1.48 2.23; H3 1.02 -0.65 2.07; H4 -0.75 -1.20 2.32; C5 0.79 -2.65 3.10; H6 0.08 -3.49 3.04; H7 0.92 -2.42 4.18; H8 1.76 -3.02 2.74; C9 1.77 0.47 4.61; H10 2.02 -0.24 5.42; H11 1.65 1.45 5.12; C12 2.91 0.55 3.60; H13 2.69 1.26 2.78; H14 3.11 -0.43 3.12; H15 3.86 0.88 4.05; C16 -1.57 -0.58 4.91; H17 -1.26 -1.38 5.61; H18 -1.87 0.27 5.56; C19 -2.78 -1.04 4.09; H20 -2.55 -1.93 3.48; H21 -3.65 -1.31 4.72; H22 -3.13 -0.26 3.39; Cl23 -0.73 1.67 2.47; Al(s) 0.07 -1.96 0.23; Al(s) -0.15 1.77 0.08"}, "run_times": ["a search for a fragment's poses with the learned potential PET-MAD (138 atoms): 1,561 s on 16 vCPUs (AMD EPYC).", "relaxations with a learned potential, and not DFT (138 atoms): 42 s on one shared H100.", "rev-vdW-DF2 relaxation of a slab, 6 runs (115 to 138 atoms): 109 to 1,020 s each on 16 vCPUs (AMD EPYC, Intel Xeon).", "rev-vdW-DF2 single point on a slab, with a search for lower electronic states, 3 runs (115 to 138 atoms): 36 to 618 s each on 16 vCPUs (AMD EPYC).", "r²SCAN+rVV10 single point on a slab, with a search for lower electronic states, 2 runs (115 to 138 atoms): 228 to 343 s each on 16 vCPUs (AMD EPYC).", "optB88-vdW single point on a slab, with a search for lower electronic states, 2 runs (115 to 138 atoms): 135 to 248 s each on 16 vCPUs (Intel Xeon).", "RPBE single point on a slab, with a search for lower electronic states, 2 runs (115 to 138 atoms): 49 to 85 s each on 16 vCPUs (AMD EPYC).", "rev-vdW-DF2 force constants of an adsorbate by finite differences in the DFT code, 4 runs (138 atoms): 1,022 to 2,354 s each on 16 vCPUs (AMD EPYC, Intel Xeon)."]}